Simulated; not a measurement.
{"formula": "CsGaCrF6", "space_group": "Imma", "property": "effective masses", "method": {"name": "r²SCAN+U without spin–orbit coupling or phonons, as the bare bands' conductivity masses, averaged over each edge's carriers at 300 K", "program": "The DFT code and BoltzTraP2 26.3.1"}, "notes": ["A carrier's mass is the harmonic mean over directions.", "The distance to the next band is the least at one k-point, among the states within 0.1 eV of the edge.", "A density-of-states mass is that of one band with both spins which would hold as many carriers.", "The moments are held in their order, which a real crystal may have lost at 300 K. Another order, even of nearly the same energy, can halve or double a heavy mass.", "These masses can depend strongly on the U, and with the same U two codes differed by a quarter in one of our tests. Real carriers in such a crystal may hop as small polarons, which are left out.", "The remaining notes are on the crystal's structure and ground state.", "In our tests on five chlorides and bromides, the gap in r²SCAN with a U was up to 1.5 eV too narrow. We have tested no fluoride, whose gap may be several eV too narrow.", "r²SCAN+U can choose the wrong magnetic order, or give one to a crystal that really has none."], "caution": "Some of these results are doubtful; see the notes after them.", "values": {"electron_mass_mₑ": 0.93, "electron_masses_by_direction_mₑ": {"along b": 0.76, "along c": 0.88, "along a": 1.3}, "electron_density_of_states_mass_mₑ": 0.57, "effective_density_of_conduction_states_at_300_K_per_cm3": 1.1e+19, "conduction_bottom_at": "Γ", "distance_to_the_next_conduction_band_of_its_spin_eV": 0.84, "distance_to_the_conduction_bottom_of_the_other_spin_eV": 0.59, "hole_mass_mₑ": 9.9, "hole_masses_by_direction_mₑ": {"along c": 6.7, "along b": 11, "along a": 16}, "hole_density_of_states_mass_mₑ": 6.1, "effective_density_of_valence_states_at_300_K_per_cm3": 3.8e+20, "valence_top_at": "Γ", "distance_to_the_next_valence_band_of_its_spin_eV": 0.02, "distance_to_the_valence_top_of_the_other_spin_eV": "over 3"}, "structure": {"cell": {"a": 7.229, "b": 7.528, "c": 10.459}, "sites": [["Cs", "4e", 0, 0.25, 0.6335], ["Ga", "4a", 0, 0, 0], ["Cr", "4c", 0.25, 0.25, 0.25], ["F", "4e", 0, 0.25, 0.3254], ["F", "4e", 0, 0.25, 0.9595], ["F", "16j", 0.1841, 0.0308, 0.124]], "relaxed_in": "r²SCAN+U (U = 1 eV on Cr)", "starting_structure": "a calculated one from the Alexandria database"}, "ground_state": {"method": "r²SCAN+U", "program": "dft", "energy_above_hull_meV_per_atom": 12, "magnetic_order": "ferromagnetic", "kind_of_order_is_decided_in_this_method": false}, "notes_on_the_results": {"notes": ["Holes, whose edge lies at Γ: 6.65 mₑ along c, 10.9 along b and 16.3 along a, with a harmonic mean of 9.87. Their density-of-states mass, that of one band with both spins which would hold as many carriers as all their valleys do, is 6.12 mₑ. At the edge's own wavevector, the next band of its spin lies 0.18 eV lower. Among the states within 0.1 eV of the edge, that vertical distance falls to about 0.02 eV. The other spin's edge lies about 5.21 eV lower.", "The gap of these bands, 1.21 eV, is well under HSE06's, 2.75, but HSE06 can overstate the gaps of such compounds, so either may be the nearer.", "The remaining notes are on the crystal's structure and ground state.", "The magnetic order is undecided, since the lowest states are too close to rank with confidence.", "The gap depends on the order: in r²SCAN+U and on the same k-points, another state, with opposed spins and no net moment, has a gap that is 0.19 eV wider."], "on_the_method": {"known_error": "We have no test on magnets or on bands as narrow as its holes', whose masses depend strongly on the functional and the U, and whose real carriers often hop as small polarons."}}, "run_times": {"this_property": ["r²SCAN+U single point with band energies, 5 runs (18 atoms, 192 k-points, spin-polarised): from 28 s (bands at 71 k-points) to 72 s (bands at 320 k-points) on 16 vCPUs (Intel Xeon), summing to 3.9 min.", "BoltzTraP2, band interpolation and Boltzmann transport (18 atoms, 3 bands, 269 irreducible k-points): 4 s on 4 vCPUs (AMD EPYC).", "Together these used 63 vCPU-minutes."]}}